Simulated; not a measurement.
{"fragment": "CH3CHOH", "formula": "C2H5O", "covered_by": "chd*, 3 in the cell, or 1.9 a nm²", "abbreviations": {"chd": "1,3-cyclohexadiene, C6H8"}, "face": "Ru(0001)", "about": "Part of a network of reactions for the thermal atomic layer deposition of Ru on itself. The slab was cut from the crystal at rev-vdW-DF2's lattice (a = 2.711, c = 4.276 Å), and is 6.4 Å thick, with its lowest 50% of atoms held. In rev-vdW-DF2's tests of this slab with Cl, CO and an adatom, a finer k-mesh than the energies' moved an energy of adsorption by up to 0.01 eV (0.5%), a wider cell (where the site was the same) by 0.01 eV (0.6%), and more held layers by 0.07 eV (3.3%), where the percentages are of those energies' mean size.", "method": "Plane-wave PAW DFT in our DFT code. rev-vdW-DF2 made the structures and vibrations, from starts that learned potentials proposed, and r²SCAN+rVV10, optB88-vdW and RPBE are single points on those structures. optB88-vdW is close kin to rev-vdW-DF2, so their agreement shows little. RPBE has no dispersion, so it binds large fragments too weakly, to the slab and to each other. A star marks what is adsorbed. Energies are electronic, with no zero-point energy unless they say so. PET-MAD ran with D3 dispersion. The slab is Ru100, with its lowest 50 atoms held, in a cell of 1.59 nm² by 22.5 Å, with a dipole correction. Its k-mesh is 2×2 shifted for structures and 3×3 shifted for energies, which are extrapolated from a Gaussian smearing of 0.2 eV. Each energy had a search for lower electronic states. rev-vdW-DF2's also tested for a magnet, and the other methods have spin only where it found one. In a bond or a structure the slab's atoms are marked (s) and the layer's (l), and z is from the slab's highest atom under the layer alone. Atoms count as bonded within 1.22 times the sum of their covalent radii plus 0.1 Å, and hollows of different stacking aren't told apart. Wavenumbers are with the slab held still, so by the reduced mass the stretch of a bond to one of its atoms is too low, by up to about half where that atom is much the lighter. The layer is held still too, so the stretch of a heavy atom's bond to one of its light atoms can be several times too low. The layer's copies are spectators, and whatever the equation names is added to them. Every structure has that same count, which stay whole on the slab but are arranged anew, and its energy is taken against the layer alone, as its own search arranged it, which needn't be the lowest way. What is added can squeeze the spectators into the rest of a small cell, which can cost more than on a wide face at this coverage. Only a metal atom that is added, bare or in a complex, may bond to spectators, and not if one of its ligands is their like. Any other bond to one counts as another species, and so as another step. Whether such a layer would form, or last at a process's temperature, isn't tested here.", "the_layer_alone_in_rev-vdW-DF2": {"copies_by_their_bonds": {"C to 1 Ru (×3); C to 2 Ru; H to 1 Ru": 3}}, "known_errors": ["Against 9 binding energies of H, O and small molecules on Ru, Rh and Ir, derived from measurements, the mean absolute error was 0.33 eV (29% of the mean size) in rev-vdW-DF2, 0.49 (43%) in r²SCAN+rVV10, 0.33 (29%) in optB88-vdW and 0.29 (25%) in RPBE. In rev-vdW-DF2, all of them were too strong. RPBE's error is mostly that of NH₃ and two alkanes, which it binds too weakly or not at all. In rev-vdW-DF2, 7 differences between them of over 0.2 eV (0.61 on average) were 25% off, and 100% had the right sign. So rev-vdW-DF2 missed our pass mark (0.2 eV and 25%, with differences under 50% off and 85% right in sign). Trends between faces are barely tested. No measured case had a halogen, a precursor or a large ligand, or was on Mo or a compound.", "That check is of clean faces. Among spectators only two values were checked, water's binding among O on Ru and CO's barrier to burning among O on Rh (with 0.44 of a layer, against the measured 0.5), and the mean absolute error was 0.18 eV (20% of the mean size) in rev-vdW-DF2, 0.33 (37%) in r²SCAN+rVV10, 0.18 (21%) in optB88-vdW and 0.27 (30%) in RPBE. These are too few for a pass.", "A lower arrangement may exist. A fragment that is no step's reactant has seldom had such a start.", "Of 161 random states and tops on covered faces, a search twice as long from another seed found one lower by over 0.1 eV for 29 (18%), by 1.12 eV at most, and only a higher one for 25. It found one for 1 of the 2 that had none.", "In 14 random cases with no spin in the narrower cells, VASP's r²SCAN+rVV10 gave the saddles' heights over their two ends within 0.008 eV of this program's on average (1.0% of their mean size), and 0.04 eV at worst."], "search": "The learned potential PET-MAD relaxed 73 starts, and then 48 changes to the lowest. Some were set aside, as a spectator broke up (7 starts); it bonded to a spectator (2 starts). Another learned potential relaxed the lowest again. DFT relaxed 4 of the proposed structures.", "reaction": "2 CH4(g) + H2O(g) → CH3CHOH* + 2.5 H2(g)", "its_energy_eV": {"covered": {"rev-vdW-DF2": 1.37, "r²SCAN+rVV10": 1.56, "optB88-vdW": 1.25, "RPBE": 2.8, "range": "1.55 eV, 89% of their mean size (0.31 eV without RPBE)", "signs": "agree"}, "clean": {"rev-vdW-DF2": 1.23, "r²SCAN+rVV10": 1.24, "optB88-vdW": 1.26, "RPBE": 2.47}}, "rise_from_the_clean_face_eV": {"rev-vdW-DF2": 0.14, "r²SCAN+rVV10": 0.32, "optB88-vdW": -0.01, "RPBE": 0.34, "range": "0.35 eV, 173% of their mean size (0.33 eV without RPBE)", "signs": "too near zero to tell"}, "in_rev-vdW-DF2": {"bonded": "C to 1 Ru; O to 1 Ru", "bonded_on_the_clean_face": "C to 2 Ru; H to 1 Ru; O to 1 Ru", "bonds_to_the_slab_Å": {"C5–Ru(s)": [2.14], "O7–Ru(s)": [2.24]}, "own_bonds_Å": {"C1–H2": 1.11, "C1–H3": 1.1, "C1–H4": 1.1, "C1–C5": 1.52, "C5–H6": 1.1, "C5–O7": 1.49, "O7–H8": 0.99}, "bader_charge_e": -0.27, "bader_charges_e": {"C1": 0.01, "H2": -0.01, "H3": -0.0, "H4": 0.0, "C5": 0.2, "H6": 0.01, "O7": -1.02, "H8": 0.54}, "work_function_eV": {"the_layer_alone": 3.68, "with_it": 3.84}, "wavenumbers_cm-1": "93 121 158 218 237 299 403 473 556 730 896 978 1013 1093 1199 1309 1340 1413 1418 2880 2936 2965 2991 3426", "to_the_nearest_spectators_Å": ["H6–H(l) 1.96", "O7–H(l) 2.37", "H4–H(l) 2.60"], "structure_Å": "C1 0.00 0.00 2.94; H2 -0.32 0.27 3.97; H3 0.80 0.69 2.62; H4 0.43 -1.01 2.97; C5 -1.17 0.03 1.98; H6 -1.98 -0.62 2.34; O7 -1.80 1.38 2.04; H8 -1.08 2.05 2.12; Ru(s) -0.90 -0.55 -0.07; Ru(s) -2.24 1.75 -0.13; H(l) -3.14 -2.04 3.03; H(l) -4.05 0.63 2.22; H(l) 1.27 -3.36 2.24"}, "notes": ["Some of the clean face's values are from a cell of another width."], "run_times": ["a search for a fragment's layers with the learned potential PET-MAD (226 atoms): 4,389 s on 16 vCPUs (AMD EPYC).", "anneals by molecular dynamics, and relaxations with a learned potential, and not DFT (142 atoms): 111 s on one shared H100.", "relaxations with a learned potential, and not DFT, 2 runs (142 to 150 atoms): 1 s each on one shared H100.", "rev-vdW-DF2 relaxation of a slab in our DFT code, 8 runs (142 to 150 atoms): 220 to 624 s each on 16 vCPUs (AMD EPYC, Intel Xeon).", "rev-vdW-DF2 single point on a slab in our DFT code, with a search for lower electronic states, 5 runs (142 to 150 atoms): 122 to 1,599 s each on 16 vCPUs (AMD EPYC, Intel Xeon).", "a search for a fragment's poses with the learned potential PET-MAD (108 atoms): 551 s on 16 vCPUs (AMD EPYC).", "a search for a fragment's poses among spectators with the learned potential PET-MAD (150 atoms): 844 s on 16 vCPUs (Intel Xeon).", "r²SCAN+rVV10 single point on a slab in our DFT code, with a search for lower electronic states, 2 runs (142 to 150 atoms): 384 to 473 s each on 16 vCPUs (AMD EPYC, Intel Xeon).", "optB88-vdW single point on a slab in our DFT code, with a search for lower electronic states, 2 runs (142 to 150 atoms): 131 to 143 s each on 16 vCPUs (AMD EPYC, Intel Xeon).", "RPBE single point on a slab in our DFT code, with a search for lower electronic states, 2 runs (142 to 150 atoms): 91 to 170 s each on 16 vCPUs (AMD EPYC, Intel Xeon).", "rev-vdW-DF2 force constants of an adsorbate by finite differences in our DFT code, 2 runs (150 atoms): 913 to 979 s each on 16 vCPUs (AMD EPYC)."]}